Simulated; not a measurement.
{"material": "A monolayer of AgBiP₂S₆, of CuInP₂S₆'s type", "series": ["A monolayer of AgBiP₂S₆: the biaxial strain changes", "Monolayers of CuInP₂S₆'s type, with X, Bi and S: the element X changes", "Monolayers of CuInP₂S₆'s type, with Ag, X and S: the element X changes", "Monolayers of CuInP₂S₆'s type, with Ag, Bi and X: the element X changes"], "method": "Plane-wave PAW DFT in VASP, with static nuclei and a dipole correction, for a free-standing layer. It's relaxed in r²SCAN+rVV10 at 500 eV and 6×6 k-points, and everything is relaxed again in each of r²SCAN, PBEsol and LDA. The polar form's lattice is relaxed. HSE06 gives single points on the r²SCAN+rVV10 structures, at 350 eV and 3×3 k-points. Levels are generalised Kohn–Sham ones, on the mesh and the lines of symmetry, or for HSE06 on its mesh and at the main method's edges and valleys. Spin–orbit coupling is left out unless it's named, and starts with spin were tried in r²SCAN+rVV10. The layer's type of structure is assumed, and it may never have been made in that form. The polar form is tested by shaking it and relaxing it again without symmetry, in one cell. A reversal is the same in every cell, on the polar form's lattice. Its path is a climbing-image elastic band without symmetry, by way of the lowest of several forms that lie midway between the polarities. Any other of those that lies under that band's top gets a band too, and the lowest top, to within 1%, is the barrier. It's tested for a lower way beside it, by its curvatures or, if it's a midway form, by a shake. HSE06's barrier is only the highest of its energies at the summits and wells of r²SCAN+rVV10's path, and not its own saddle's. Real layers switch by nuclei and moving walls, so the barrier gives no coercive field or Curie temperature. The FFT grids are set by hand, so that compared runs share them, and VASP warns wherever one is under its accurate size.", "definitions": "The cell is hexagonal, with 10 atoms. The polar shift is the height of the mobile ion (Cu or Ag) over the middle of the chalcogens' two planes. The potential's step is the electrostatic potential in the vacuum above less that below, and so is positive where the dipole points up. An electron's vacuum level is that much higher below than above. The polarisation is the dipole per area, which is ε₀ times the step. The barrier is the top of the path over the polar form, with that form's lattice held.", "known_errors": ["Against measurements, r²SCAN+rVV10's mean absolute error, as a share of their mean, is 0.4% for lattice constants (16 values; 8% in changes between like cases, with 15 of 16 the right way; mark met); 21% for polar displacements in the types of NbOI₂ and CuInP₂S₆ (8 values, mostly too low; 33% in changes between like cases, with 5 of 5 the right way; mark missed); 5% for the metals' pairing in NbOI₂'s type (3 values, mostly too high; 16% in changes between like cases, with 3 of 3 the right way; mark met); and it's right on whether one cell is polar, antipolar or centred for 17 of 17 compounds (mark met). The marks are our own, and were set beforehand. Nearly all those measurements are of bulk crystals, and some at room temperature. They don't include the lattices of SnS, SnSe, GeS or GeSe, on which the methods differ far more.", "Polarisations and barriers weren't checked against measurements. In an early sample of these monolayers, r²SCAN+rVV10's barriers differ from the RPA's by 4.6% (4 cases, mostly above, and 8% at worst). A barrier depends steeply on the lattice. Repeats with other shakes and four times the search found no lower form, and moved the relaxed barriers by up to 0.2 meV a cell in SnS, GeSe and In₂Se₃, and 2.5 meV (0.9%) in CuInP₂S₆.", "In an early sample, Quantum ESPRESSO differs from VASP by 0.1% (2 cases, mostly below, and 0.8% at worst) in the polarisation, and 3.0% (2 cases, and 47% at worst) in the barrier. Each such percentage is the sum of the differences' sizes over the sum of the values'. A later case can differ by more than the sample's worst.", "Band edges and gaps weren't checked against measurements. These methods' gaps, HSE06's included, are usually under a free layer's quasiparticle gap.", "That coupling would move an edge on those atoms by tenths of an eV, and usually narrow the gap."], "verdict": {"r²SCAN": "It has no polar well of 0.1 meV a cell or more.", "PBEsol": "The polar form is a local minimum.", "LDA": "The polar form is a local minimum.", "methods_agree_on_whether_it_has_a_stable_polar_form": "no"}, "form_relaxed_from_a_polar_start": {"r²SCAN": {"lattice_A": [6.409], "thickness_A": 3.43}, "PBEsol": {"lattice_A": [6.313], "thickness_A": 3.4}, "LDA": {"lattice_A": [6.237], "thickness_A": 3.36}, "polarisation_pC_per_m": {"PBEsol": 0.9, "LDA": 1.04}, "gap_eV": {"r²SCAN": 2.237, "PBEsol": 1.981, "LDA": 1.983, "HSE06": 2.789}, "valence_and_conduction_edges_against_the_vacuum_above_eV": {"r²SCAN": [-6.317, -4.08], "PBEsol": [-6.021, -4.04], "LDA": [-6.159, -4.177], "HSE06": [-6.692, -3.903]}, "their_places": {"HSE06": ["0.47 of the way from Γ to M", "K"]}}, "other_forms'_energies_on_that_lattice_meV_per_cell": {"with the mobile ion in the middle plane, moved towards the other metal": {"PBEsol": "relaxes to no shift", "LDA": "relaxes to no shift"}, "with the mobile ion in the middle plane, moved towards the phosphorus": {"PBEsol": "relaxes to no shift", "LDA": "relaxes to no shift"}, "antipolar, with alternate rows of cells reversed": {"PBEsol": "doesn't stay antipolar", "LDA": 12.6}}, "reversal_with_the_lattice_held": {"barrier_meV_per_cell": {"PBEsol": 9.3, "LDA": 27.77}, "methods_agree_that_the_top_is_above_the_polar_form": "yes", "route": {"PBEsol": "By the form with no polar shift, which is its top to within 0.5 meV.", "LDA": "By the form with no polar shift, which is its top to within 0.5 meV."}}, "other_forms_in_larger_cells": {"search": "The learned potential PET-MAD relaxed 96 shaken starts in cells of 1×1, 2×1 and 1×2, on the polar form's lattice. It found no other form lower than 10 meV an atom above the polar one."}, "run_times": ["r²SCAN+rVV10 relaxation in VASP, 3 runs (10 atoms): 280 to 1,878 s each on 16 vCPUs (AMD EPYC).", "r²SCAN+rVV10 single point and bands in VASP (10 atoms): 193 s on 32 vCPUs (AMD EPYC).", "r²SCAN+rVV10 relaxation in VASP, 2 runs (10 atoms): 419 to 534 s each on 8 vCPUs (AMD EPYC).", "r²SCAN+rVV10 relaxation in VASP (10 atoms): 987 s on 32 vCPUs (Intel Xeon).", "r²SCAN relaxation in VASP, 2 runs (10 atoms): 897 to 1,947 s each on 16 vCPUs (AMD EPYC).", "r²SCAN single point and bands in VASP (10 atoms): 228 s on 32 vCPUs (Intel Xeon).", "r²SCAN relaxation in VASP, 2 runs (10 atoms): 115 to 127 s each on 8 vCPUs (AMD EPYC).", "r²SCAN relaxation in VASP (10 atoms): 832 s on 32 vCPUs (AMD EPYC).", "PBEsol relaxation in VASP, 5 runs (10 atoms): 135 to 1,486 s each on 8 vCPUs (AMD EPYC).", "PBEsol single point and bands in VASP (10 atoms): 259 s on 16 vCPUs (AMD EPYC).", "PBEsol single point and bands with spin–orbit coupling in VASP (10 atoms): 562 s on 32 vCPUs (AMD EPYC).", "PBEsol relaxation in VASP, 5 runs (10 to 20 atoms): 142 to 1,804 s each on 16 vCPUs (AMD EPYC, Intel Xeon).", "PBEsol elastic band in VASP (10 atoms): 760 s on 32 vCPUs (AMD EPYC).", "LDA relaxation in VASP, 5 runs (10 atoms): 159 to 1,274 s each on 8 vCPUs (AMD EPYC, Intel Xeon).", "LDA single point and bands in VASP (10 atoms): 293 s on 16 vCPUs (AMD EPYC).", "LDA relaxation in VASP, 5 runs (10 to 20 atoms): 175 to 1,837 s each on 16 vCPUs (AMD EPYC, Intel Xeon).", "LDA elastic band in VASP (10 atoms): 487 s on 32 vCPUs (AMD EPYC).", "HSE06 single point in VASP (10 atoms): 312 s on 32 vCPUs (AMD EPYC).", "r²SCAN+rVV10 single points with spin in VASP (10 atoms): 327 s on 16 vCPUs (AMD EPYC).", "a search for other forms with the learned potential PET-MAD (20 atoms): 129 s on 16 vCPUs (Intel Xeon)."]}